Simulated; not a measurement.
{"material": "MgIn on SiGe(110)", "family": "metallic compounds on silicon and germanium", "design": {"semiconductor": "SiGe", "face": "(110)", "contact": "MgIn"}, "name": "MgIn on SiGe(110)", "semiconductor": "SiGe", "semiconductor_face": "(110)", "contact": "MgIn", "contact_structure": "relaxed from COD 1538230", "contact_space_group": "P4/mmm", "spin": "none, so any magnetic order is left out", "terminating_element": null, "segregated_element": null, "method": "Periodic cells of alternating semiconductor and contact, each with two interfaces and its own orientation of the contact, which takes the strain. The learned potential PET-MAD chose each cell's endings and arrangement. Our DFT code then relaxed all but the semiconductor's middle in r²SCAN (PAW, 480 eV). A barrier joins r²SCAN's Fermi level to the bulk's HSE06 band edges through the electrostatic potential in that middle, with spin–orbit coupling in the valence edge. It and the interface energy are means of the cell's two interfaces. The interface energy is against the bulk semiconductor and the strained contact, whose strain energy is the learned potential's, at the chemical potentials given, which are in the middle of any range that is left free, and against the pure element for any added atoms. That with no reservoir has each cell at the potentials that favour it least, of those that the two crystals allow. A relaxation has settled once its forces are under 0.12 eV/Å and the next step promises under 0.03 eV, or once they are under 0.35 eV/Å and two steps have gained under 0.03 eV.", "check_against_measurements": {"summary": "This method failed its comparison with measurements on such contacts. Against published barriers of 12 compound contacts on Si and Ge, half of them sputtered nitrides and most with one reading, it was 0.30 eV off (root mean square). The difference between two contacts was 0.36 eV off, which is worse than the 0.26 eV of predicting none, and had the right sign in only 7 of 18 pairs that differ by 0.2 eV or more. Three of the nitrides, including the worst miss, had an amorphous layer at the interface, which the calculation lacks, but it fails without them too. SiGe and interface energies are unchecked. So these values are this method's, and aren't known to be a real contact's.", "properties": {}}, "notes": ["every interface is clean and at 0 K; the search lets the outer 3 to 4 Å of each crystal mix, which for a reactive metal can take up most or all of the contact, as that may be only 11 Å thick", "the search is short and can miss the lowest arrangement, and the barriers have no image lowering or band bending", "the k-mesh is shifted to leave out the zone's centre, so states at a band's very edge aren't sampled; a negative barrier means that the Fermi level lies in the band, and its size is rough", "VASP supplied the band edges' small steps from the k-mesh to the true extrema, and the spin–orbit shift", "SiGe is an ordered crystal, which stands for the alloy with equal parts"], "electron_barrier_eV": 0.7, "hole_barrier_eV": 0.33, "hse06_band_gap_eV": 1.03, "interface_energy_J_per_m2": 0.52, "interface_energy_with_no_reservoir_J_per_m2": 0.6, "values_are": "means over the cells", "cells_without_a_result": 0, "barrier_standard_error_eV": 0.07, "barrier_standard_error_is": "from the 0.14 eV by which such a contact's cells usually scatter", "chemical_potentials_against_the_elements_eV": {"Si": 0.01, "Ge": 0.01, "Mg": -0.14, "In": -0.14}, "cells": [{"contact_face": "(001)", "contact_strains_percent": [5.7, -0.4], "area_angstrom2": 65.2, "formula": "Ge41In18Mg23Si39", "electron_barrier_eV": 0.74, "hole_barrier_eV": 0.3, "interface_energy_J_per_m2": 0.46, "rough_electron_barriers_at_the_semiconductors_upper_and_lower_faces_from_the_field_in_its_middle_eV": [0.64, 0.84], "k_mesh": [4, 4, 1], "largest_force_eV_per_angstrom": 0.042, "relaxation_settled": true, "thickest_mixed_layer_angstrom": 0.4, "contact_atoms": 41, "contact_atoms_over_3.6_angstrom_from_the_semiconductors": 27, "structure_from_the_learned_potential": {"lattice_angstrom": [[3.921, 5.545, 0.0], [-7.841, 5.545, 0.0], [-1.912, -0.709, 40.894]], "species": ["In", "In", "In", "In", "In", "In", "Mg", "Ge", "Mg", "Mg", "Mg", "Mg", "Ge", "Ge", "Si", "Si", "Si", "Ge", "Ge", "Si", "Si", "Si", "Ge", "Ge", "Si", "Si", "Si", "Ge", "Ge", "Ge", "Si", "Si", "Si", "Ge", "Ge", "Ge", "Si", "Si", "Si", "Ge", "Ge", "Ge", "Si", "Si", "Si", "Ge", "Ge", "Ge", "Si", "Si", "Si", "Ge", "Ge", "Ge", "Si", "Si", "Si", "Ge", "Ge", "Ge", "Si", "Si", "Si", "Ge", "Ge", "Ge", "Si", "Si", "Si", "Ge", "Ge", "Ge", "Ge", "Ge", "Ge", "Si", "Si", "Si", "Si", "Si", "Si", "Ge", "Ge", "Ge", "Ge", "Ge", "Ge", "Si", "Si", "Si", "Mg", "Mg", "Mg", "Ge", "Mg", "Mg", "Mg", "In", "In", "In", "In", "In", "In", "Mg", "Mg", "Mg", "Mg", "Mg", "Mg", "In", "In", "In", "In", "In", "In", "Mg", "Mg", "Mg", "Mg", "Mg", "Mg"], "cartesian_positions_angstrom": [[-3.23, 10.169, -16.385], [-4.831, 7.462, -16.332], [-2.29, 5.729, -16.192], [1.964, 6.336, -16.145], [-0.636, 8.334, -16.14], [0.386, 3.519, -15.802], [-2.268, 3.491, -14.326], [-6.054, 7.255, -13.903], [-5.842, 4.537, -13.828], [-0.23, 6.396, -13.695], [-0.683, 0.714, -13.501], [-3.425, 6.508, -13.474], [-0.036, 4.32, -11.895], [-3.864, 4.138, -11.888], [-1.948, 8.168, -11.838], [1.949, 2.92, -11.846], [-1.881, 2.673, -11.817], [-3.886, 9.766, -11.831], [-5.878, 6.971, -9.9], [-3.932, 5.529, -9.877], [-3.886, 11.08, -9.821], [-0.01, 5.534, -9.819], [1.973, 6.905, -9.794], [-1.963, 6.922, -9.773], [-5.864, 8.31, -7.886], [-1.959, 2.781, -7.855], [-1.963, 8.323, -7.831], [-3.925, 4.169, -7.873], [0.013, 4.154, -7.852], [-3.91, 9.715, -7.842], [-3.921, 5.542, -5.894], [-7.84, 5.553, -5.881], [0.005, 5.539, -5.887], [-1.956, 6.925, -5.879], [-5.874, 6.938, -5.899], [1.959, 6.937, -5.887], [-1.96, 8.317, -3.921], [-5.881, 8.317, -3.921], [-1.96, 2.772, -3.921], [-3.921, 4.158, -3.921], [-3.921, 9.703, -3.921], [0.0, 4.158, -3.921], [-3.921, 5.545, -1.96], [0.0, 0.0, -1.96], [0.0, 5.545, -1.96], [-1.96, 6.931, -1.96], [-5.881, 6.931, -1.96], [1.96, 6.931, -1.96], [-1.96, 8.317, 0.0], [-5.881, 8.317, 0.0], [-1.96, 2.772, 0.0], [-3.921, 4.158, 0.0], [-3.921, 9.703, 0.0], [0.0, 4.158, 0.0], [-3.921, 5.545, 1.96], [-7.841, 5.545, 1.96], [0.0, 5.545, 1.96], [-1.96, 6.931, 1.96], [-5.881, 6.931, 1.96], [1.96, 6.931, 1.96], [-1.96, 8.317, 3.921], [1.96, 2.772, 3.921], [-1.96, 2.772, 3.921], [-3.921, 4.158, 3.921], [-3.921, 9.703, 3.921], [0.0, 4.158, 3.921], [-3.924, 5.544, 5.884], [-7.847, 5.553, 5.876], [-0.004, 5.541, 5.885], [-1.961, 6.929, 5.886], [-5.881, 6.934, 5.893], [1.953, 6.937, 5.895], [-3.92, 9.7, 7.825], [-0.007, 4.153, 7.849], [-3.931, 4.165, 7.853], [-1.968, 8.315, 7.848], [-1.97, 2.768, 7.874], [-5.884, 8.315, 7.868], [-3.914, 11.079, 9.787], [-0.028, 5.551, 9.804], [-3.928, 5.555, 9.82], [-1.98, 6.948, 9.825], [1.959, 6.909, 9.84], [-5.891, 6.963, 9.868], [-3.909, 4.046, 11.7], [-0.075, 4.279, 11.826], [-3.91, 9.822, 11.825], [-1.944, 8.202, 11.893], [1.893, 2.821, 11.898], [-1.906, 2.613, 11.918], [-6.429, 6.06, 13.407], [2.194, 5.845, 13.611], [-1.398, 6.023, 13.578], [-3.926, 5.377, 13.819], [-3.958, 8.017, 13.886], [-3.508, 2.786, 14.279], [0.353, 3.246, 14.318], [0.288, 5.868, 16.192], [2.829, 3.995, 16.226], [-7.085, 6.615, 16.297], [-2.301, 7.684, 16.325], [-4.401, 4.865, 16.451], [-1.634, 3.098, 16.491], [-2.023, 5.4, 18.428], [0.604, 3.503, 18.408], [-4.674, 7.219, 18.369], [-0.068, 8.094, 18.385], [2.487, 6.241, 18.402], [-2.769, 9.94, 18.405], [-2.301, 7.694, 20.518], [0.253, 5.84, 20.54], [-5.006, 9.528, 20.53], [-4.37, 4.829, 20.484], [-1.805, 2.995, 20.553], [-6.977, 6.695, 20.48], [-2.056, 5.354, 22.596], [0.452, 3.457, 22.556], [-4.619, 7.18, 22.449], [-0.069, 8.118, 22.88], [2.512, 6.282, 22.68], [-2.681, 9.936, 22.654]]}, "structure_relaxed_in_r2scan": {"lattice_angstrom": [[3.921, 5.545, 0.0], [-7.841, 5.545, 0.0], [-1.879, -0.74, 40.949]], "species": ["In", "In", "In", "In", "In", "In", "Mg", "Ge", "Mg", "Mg", "Mg", "Mg", "Ge", "Ge", "Si", "Si", "Si", "Ge", "Ge", "Si", "Si", "Si", "Ge", "Ge", "Si", "Si", "Si", "Ge", "Ge", "Ge", "Si", "Si", "Si", "Ge", "Ge", "Ge", "Si", "Si", "Si", "Ge", "Ge", "Ge", "Si", "Si", "Si", "Ge", "Ge", "Ge", "Si", "Si", "Si", "Ge", "Ge", "Ge", "Si", "Si", "Si", "Ge", "Ge", "Ge", "Si", "Si", "Si", "Ge", "Ge", "Ge", "Si", "Si", "Si", "Ge", "Ge", "Ge", "Ge", "Ge", "Ge", "Si", "Si", "Si", "Si", "Si", "Si", "Ge", "Ge", "Ge", "Ge", "Ge", "Ge", "Si", "Si", "Si", "Mg", "Mg", "Mg", "Ge", "Mg", "Mg", "Mg", "In", "In", "In", "In", "In", "In", "Mg", "Mg", "Mg", "Mg", "Mg", "Mg", "In", "In", "In", "In", "In", "In", "Mg", "Mg", "Mg", "Mg", "Mg", "Mg"], "cartesian_positions_angstrom": [[-3.264, 10.217, -16.337], [-4.863, 7.433, -16.276], [-2.304, 5.706, -16.17], [1.919, 6.352, -16.148], [-0.626, 8.344, -16.148], [0.399, 3.553, -15.834], [-2.27, 3.452, -14.301], [-6.082, 7.212, -13.864], [-5.832, 4.52, -13.793], [-0.264, 6.379, -13.691], [-0.714, 0.694, -13.472], [-3.44, 6.52, -13.428], [-0.025, 4.325, -11.88], [-3.854, 4.135, -11.867], [-1.946, 8.172, -11.811], [1.956, 2.918, -11.82], [-1.862, 2.686, -11.786], [-3.883, 9.756, -11.804], [-5.876, 6.969, -9.887], [-3.925, 5.531, -9.849], [-3.88, 11.074, -9.804], [-0.002, 5.533, -9.8], [1.979, 6.894, -9.776], [-1.957, 6.917, -9.753], [-5.862, 8.313, -7.876], [-1.952, 2.779, -7.848], [-1.964, 8.327, -7.822], [-3.921, 4.163, -7.862], [0.015, 4.153, -7.844], [-3.912, 9.718, -7.829], [-3.921, 5.541, -5.89], [-7.84, 5.553, -5.874], [0.005, 5.538, -5.884], [-1.955, 6.927, -5.878], [-5.875, 6.939, -5.896], [1.96, 6.938, -5.884], [-1.96, 8.317, -3.921], [-5.881, 8.317, -3.921], [-1.96, 2.772, -3.921], [-3.921, 4.158, -3.921], [-3.921, 9.703, -3.921], [0.0, 4.158, -3.921], [-3.921, 5.545, -1.96], [0.0, 0.0, -1.96], [0.0, 5.545, -1.96], [-1.96, 6.931, -1.96], [-5.881, 6.931, -1.96], [1.96, 6.931, -1.96], [-1.96, 8.317, 0.0], [-5.881, 8.317, 0.0], [-1.96, 2.772, 0.0], [-3.921, 4.158, 0.0], [-3.921, 9.703, 0.0], [0.0, 4.158, 0.0], [-3.921, 5.545, 1.96], [-7.841, 5.545, 1.96], [0.0, 5.545, 1.96], [-1.96, 6.931, 1.96], [-5.881, 6.931, 1.96], [1.96, 6.931, 1.96], [-1.96, 8.317, 3.921], [1.96, 2.772, 3.921], [-1.96, 2.772, 3.921], [-3.921, 4.158, 3.921], [-3.921, 9.703, 3.921], [0.0, 4.158, 3.921], [-3.923, 5.542, 5.88], [-7.848, 5.549, 5.873], [-0.004, 5.535, 5.884], [-1.96, 6.927, 5.878], [-5.883, 6.933, 5.887], [1.952, 6.935, 5.886], [-3.918, 9.692, 7.812], [-0.01, 4.146, 7.843], [-3.931, 4.164, 7.845], [-1.964, 8.312, 7.834], [-1.973, 2.765, 7.857], [-5.882, 8.314, 7.854], [-3.911, 11.08, 9.752], [-0.034, 5.548, 9.785], [-3.922, 5.559, 9.806], [-1.975, 6.955, 9.81], [1.952, 6.9, 9.808], [-5.891, 6.963, 9.851], [-3.9, 4.047, 11.674], [-0.094, 4.261, 11.811], [-3.909, 9.825, 11.796], [-1.936, 8.223, 11.858], [1.887, 2.84, 11.864], [-1.918, 2.595, 11.881], [-6.426, 6.076, 13.36], [2.257, 5.938, 13.675], [-1.381, 6.009, 13.548], [-3.929, 5.448, 13.766], [-3.995, 8.067, 13.862], [-3.557, 2.829, 14.246], [0.416, 3.306, 14.318], [0.285, 5.885, 16.212], [2.843, 3.991, 16.231], [-7.074, 6.646, 16.29], [-2.324, 7.653, 16.313], [-4.375, 4.921, 16.417], [-1.648, 3.069, 16.444], [-2.011, 5.371, 18.414], [0.596, 3.501, 18.405], [-4.695, 7.221, 18.36], [-0.074, 8.113, 18.4], [2.487, 6.238, 18.41], [-2.752, 9.959, 18.408], [-2.347, 7.645, 20.47], [0.245, 5.811, 20.564], [-5.009, 9.495, 20.57], [-4.338, 4.871, 20.528], [-1.777, 2.985, 20.542], [-6.971, 6.682, 20.5], [-2.054, 5.333, 22.632], [0.474, 3.42, 22.589], [-4.635, 7.166, 22.536], [-0.056, 8.076, 22.888], [2.53, 6.254, 22.718], [-2.67, 9.926, 22.685]]}}, {"contact_face": "(001)", "contact_strains_percent": [-0.4, -6.1], "area_angstrom2": 87.0, "formula": "Ge53In27Mg35Si50", "electron_barrier_eV": 0.71, "hole_barrier_eV": 0.33, "interface_energy_J_per_m2": 0.51, "rough_electron_barriers_at_the_semiconductors_upper_and_lower_faces_from_the_field_in_its_middle_eV": [0.78, 0.63], "k_mesh": [4, 2, 1], "largest_force_eV_per_angstrom": 0.027, "relaxation_settled": true, "thickest_mixed_layer_angstrom": 0.5, "contact_atoms": 62, "contact_atoms_over_3.6_angstrom_from_the_semiconductors": 45, "structure_from_the_learned_potential": {"lattice_angstrom": [[3.921, 5.545, 0.0], [-11.762, 5.545, 0.0], [-2.064, 4.307, 41.376]], "species": ["In", "In", "In", "In", "In", "In", "In", "In", "In", "Mg", "Mg", "Mg", "Mg", "Mg", "Mg", "Mg", "Mg", "Ge", "Si", "Si", "Ge", "Si", "Ge", "Ge", "Ge", "Ge", "Ge", "Si", "Si", "Ge", "Si", "Si", "Ge", "Si", "Si", "Si", "Si", "Ge", "Ge", "Ge", "Ge", "Si", "Si", "Si", "Si", "Ge", "Ge", "Ge", "Ge", "Si", "Si", "Si", "Si", "Ge", "Ge", "Ge", "Ge", "Si", "Si", "Si", "Si", "Ge", "Ge", "Ge", "Ge", "Si", "Si", "Si", "Si", "Ge", "Ge", "Ge", "Ge", "Si", "Si", "Si", "Si", "Ge", "Ge", "Ge", "Ge", "Si", "Si", "Si", "Si", "Ge", "Ge", "Ge", "Ge", "Si", "Si", "Si", "Si", "Ge", "Ge", "Ge", "Ge", "Ge", "Ge", "Si", "Ge", "Si", "Ge", "Si", "Si", "Si", "Ge", "Si", "Ge", "Si", "Ge", "Ge", "Si", "Mg", "Ge", "Ge", "Si", "Si", "Si", "Ge", "Ge", "Mg", "Mg", "Mg", "Mg", "Mg", "Mg", "Mg", "Mg", "In", "In", "In", "In", "In", "In", "In", "In", "In", "Mg", "Mg", "Mg", "Mg", "Mg", "Mg", "Mg", "Mg", "Mg", "In", "In", "In", "In", "In", "In", "In", "In", "In", "Mg", "Mg", "Mg", "Mg", "Mg", "Mg", "Mg", "Mg", "Mg"], "cartesian_positions_angstrom": [[-8.683, 4.928, -16.25], [-5.227, 7.297, -16.249], [3.889, 5.585, -16.243], [-2.13, 6.717, -16.233], [0.875, 6.152, -16.237], [-8.346, 7.96, -16.223], [0.398, 3.049, -16.196], [-2.563, 3.705, -16.183], [-5.588, 4.296, -16.143], [-6.606, 9.24, -14.277], [-3.411, 8.488, -14.166], [1.833, 4.45, -13.977], [-3.837, 2.294, -13.887], [-8.581, 6.383, -13.597], [-0.137, 1.438, -13.534], [-1.99, 5.419, -13.544], [-5.379, 5.941, -13.486], [-7.86, 9.793, -11.919], [-1.905, 8.262, -11.904], [-5.814, 8.26, -11.897], [-0.049, 4.28, -11.907], [-1.942, 2.709, -11.889], [-9.83, 8.136, -11.885], [-7.797, 4.308, -11.851], [-3.9, 4.286, -11.82], [-1.965, 1.402, -9.845], [-1.936, 6.954, -9.847], [-7.862, 11.065, -9.854], [0.009, 5.537, -9.849], [-5.862, 6.97, -9.828], [-7.813, 5.558, -9.801], [-3.901, 5.567, -9.793], [-9.814, 6.895, -9.764], [-1.955, 2.766, -7.862], [-1.944, 8.32, -7.863], [-5.872, 8.334, -7.853], [-9.812, 8.312, -7.835], [-0.001, 4.164, -7.865], [-7.849, 9.694, -7.867], [-7.821, 4.162, -7.843], [-3.906, 4.165, -7.84], [-7.836, 5.548, -5.883], [-3.915, 5.55, -5.881], [-0.005, -0.008, -5.896], [0.002, 5.542, -5.892], [-5.875, 6.936, -5.889], [-1.952, 6.934, -5.891], [-9.804, 6.923, -5.877], [-1.958, 1.387, -5.889], [-5.881, 8.317, -3.921], [-5.881, 2.772, -3.921], [1.96, 2.772, -3.921], [-1.96, 2.772, -3.921], [-7.841, 4.158, -3.921], [-3.921, 4.158, -3.921], [-7.841, 9.703, -3.921], [0.0, 4.158, -3.921], [-7.841, 5.545, -1.96], [-3.921, 5.545, -1.96], [0.0, 0.0, -1.96], [0.0, 5.545, -1.96], [-5.881, 6.931, -1.96], [-1.96, 6.931, -1.96], [-9.802, 6.931, -1.96], [-1.96, 1.386, -1.96], [-5.881, 8.317, 0.0], [-5.881, 2.772, 0.0], [1.96, 2.772, 0.0], [-1.96, 2.772, 0.0], [-7.841, 4.158, 0.0], [-3.921, 4.158, 0.0], [-7.841, 9.703, 0.0], [0.0, 4.158, 0.0], [-7.841, 5.545, 1.96], [-3.921, 5.545, 1.96], [0.0, 0.0, 1.96], [0.0, 5.545, 1.96], [-5.881, 6.931, 1.96], [-1.96, 6.931, 1.96], [-9.802, 6.931, 1.96], [-1.96, 1.386, 1.96], [-5.881, 8.317, 3.921], [-5.881, 2.772, 3.921], [1.96, 2.772, 3.921], [-1.96, 2.772, 3.921], [-7.841, 4.158, 3.921], [-3.921, 4.158, 3.921], [-7.841, 9.703, 3.921], [0.0, 4.158, 3.921], [-7.845, 5.524, 5.916], [-3.926, 5.541, 5.895], [-0.006, -0.004, 5.89], [0.001, 5.553, 5.873], [-5.889, 6.93, 5.895], [-1.965, 6.928, 5.864], [-9.798, 6.918, 5.879], [-1.958, 1.396, 5.895], [0.023, 4.163, 7.826], [-3.936, 4.151, 7.863], [-1.962, 8.293, 7.827], [-7.859, 9.706, 7.864], [-9.805, 8.301, 7.838], [-7.847, 4.138, 7.906], [-1.954, 2.797, 7.861], [-5.902, 8.307, 7.874], [0.01, 5.58, 9.758], [-1.94, 6.943, 9.783], [-3.887, 5.569, 9.817], [-9.839, 6.925, 9.805], [3.882, 5.543, 9.843], [-5.902, 6.914, 9.842], [-1.966, 1.453, 9.856], [-7.887, 5.514, 9.919], [-5.812, 3.127, 11.647], [0.084, 4.296, 11.777], [-7.954, 9.73, 11.839], [-9.852, 8.209, 11.846], [-5.988, 8.205, 11.892], [-1.877, 2.815, 11.9], [-3.622, 4.589, 12.0], [-8.134, 4.396, 12.073], [-8.077, 6.957, 13.493], [-1.532, 5.661, 13.534], [-4.739, 6.506, 13.649], [1.971, 5.13, 13.713], [-0.015, 2.226, 13.818], [-6.264, 10.087, 13.989], [-3.612, 2.81, 14.055], [-6.84, 3.769, 14.329], [-7.762, 8.602, 16.169], [-1.638, 7.264, 16.17], [-2.008, 4.228, 16.199], [1.012, 3.666, 16.235], [1.447, 6.689, 16.25], [-11.229, 6.146, 16.261], [-4.739, 8.007, 16.261], [-8.187, 5.61, 16.276], [-5.032, 4.946, 16.264], [-6.849, 3.685, 18.395], [-3.354, 6.135, 18.459], [-3.799, 3.042, 18.408], [-5.995, 9.84, 18.449], [-6.417, 6.766, 18.474], [2.735, 4.894, 18.47], [-9.468, 7.385, 18.475], [-0.314, 5.495, 18.453], [-0.755, 2.436, 18.455], [-5.11, 4.896, 20.684], [-1.614, 7.368, 20.659], [-2.07, 4.268, 20.694], [-8.153, 5.51, 20.701], [-4.664, 7.984, 20.687], [-11.197, 6.135, 20.711], [-7.72, 8.592, 20.711], [-2.487, 1.2, 20.696], [0.981, 3.658, 20.714], [-6.842, 3.669, 22.925], [-3.372, 6.15, 22.917], [-3.817, 3.051, 22.943], [-5.97, 9.82, 22.94], [-6.4, 6.764, 22.952], [2.734, 4.898, 22.925], [-9.446, 7.365, 22.983], [-0.333, 5.526, 22.914], [-0.764, 2.433, 22.986]]}, "structure_relaxed_in_r2scan": {"lattice_angstrom": [[3.921, 5.545, 0.0], [-11.762, 5.545, 0.0], [-2.048, 4.318, 41.428]], "species": ["In", "In", "In", "In", "In", "In", "In", "In", "In", "Mg", "Mg", "Mg", "Mg", "Mg", "Mg", "Mg", "Mg", "Ge", "Si", "Si", "Ge", "Si", "Ge", "Ge", "Ge", "Ge", "Ge", "Si", "Si", "Ge", "Si", "Si", "Ge", "Si", "Si", "Si", "Si", "Ge", "Ge", "Ge", "Ge", "Si", "Si", "Si", "Si", "Ge", "Ge", "Ge", "Ge", "Si", "Si", "Si", "Si", "Ge", "Ge", "Ge", "Ge", "Si", "Si", "Si", "Si", "Ge", "Ge", "Ge", "Ge", "Si", "Si", "Si", "Si", "Ge", "Ge", "Ge", "Ge", "Si", "Si", "Si", "Si", "Ge", "Ge", "Ge", "Ge", "Si", "Si", "Si", "Si", "Ge", "Ge", "Ge", "Ge", "Si", "Si", "Si", "Si", "Ge", "Ge", "Ge", "Ge", "Ge", "Ge", "Si", "Ge", "Si", "Ge", "Si", "Si", "Si", "Ge", "Si", "Ge", "Si", "Ge", "Ge", "Si", "Mg", "Ge", "Ge", "Si", "Si", "Si", "Ge", "Ge", "Mg", "Mg", "Mg", "Mg", "Mg", "Mg", "Mg", "Mg", "In", "In", "In", "In", "In", "In", "In", "In", "In", "Mg", "Mg", "Mg", "Mg", "Mg", "Mg", "Mg", "Mg", "Mg", "In", "In", "In", "In", "In", "In", "In", "In", "In", "Mg", "Mg", "Mg", "Mg", "Mg", "Mg", "Mg", "Mg", "Mg"], "cartesian_positions_angstrom": [[-8.72, 4.884, -16.261], [-5.194, 7.29, -16.262], [3.884, 5.547, -16.254], [-2.13, 6.716, -16.243], [0.873, 6.149, -16.247], [-8.34, 7.928, -16.243], [0.382, 3.025, -16.225], [-2.572, 3.696, -16.197], [-5.609, 4.305, -16.145], [-6.623, 9.166, -14.259], [-3.378, 8.5, -14.149], [1.828, 4.42, -14.002], [-3.84, 2.285, -13.876], [-8.607, 6.359, -13.592], [-0.199, 1.442, -13.539], [-1.995, 5.388, -13.57], [-5.38, 5.959, -13.475], [-7.86, 9.804, -11.903], [-1.901, 8.305, -11.864], [-5.825, 8.282, -11.845], [-0.042, 4.276, -11.91], [-1.953, 2.732, -11.853], [-9.835, 8.146, -11.869], [-7.803, 4.31, -11.823], [-3.892, 4.294, -11.799], [-1.969, 1.408, -9.823], [-1.93, 6.96, -9.826], [-7.863, 11.071, -9.82], [0.018, 5.533, -9.839], [-5.863, 6.96, -9.793], [-7.814, 5.559, -9.766], [-3.89, 5.573, -9.77], [-9.816, 6.895, -9.746], [-1.953, 2.771, -7.847], [-1.938, 8.324, -7.847], [-5.872, 8.338, -7.834], [-9.811, 8.317, -7.824], [-0.002, 4.167, -7.858], [-7.851, 9.697, -7.85], [-7.82, 4.159, -7.825], [-3.905, 4.169, -7.828], [-7.836, 5.549, -5.876], [-3.914, 5.55, -5.874], [-0.005, -0.005, -5.887], [0.003, 5.54, -5.888], [-5.874, 6.937, -5.883], [-1.95, 6.935, -5.886], [-9.804, 6.926, -5.875], [-1.959, 1.39, -5.884], [-5.881, 8.317, -3.921], [-5.881, 2.772, -3.921], [1.96, 2.772, -3.921], [-1.96, 2.772, -3.921], [-7.841, 4.158, -3.921], [-3.921, 4.158, -3.921], [-7.841, 9.703, -3.921], [0.0, 4.158, -3.921], [-7.841, 5.545, -1.96], [-3.921, 5.545, -1.96], [0.0, 0.0, -1.96], [0.0, 5.545, -1.96], [-5.881, 6.931, -1.96], [-1.96, 6.931, -1.96], [-9.802, 6.931, -1.96], [-1.96, 1.386, -1.96], [-5.881, 8.317, 0.0], [-5.881, 2.772, 0.0], [1.96, 2.772, 0.0], [-1.96, 2.772, 0.0], [-7.841, 4.158, 0.0], [-3.921, 4.158, 0.0], [-7.841, 9.703, 0.0], [0.0, 4.158, 0.0], [-7.841, 5.545, 1.96], [-3.921, 5.545, 1.96], [0.0, 0.0, 1.96], [0.0, 5.545, 1.96], [-5.881, 6.931, 1.96], [-1.96, 6.931, 1.96], [-9.802, 6.931, 1.96], [-1.96, 1.386, 1.96], [-5.881, 8.317, 3.921], [-5.881, 2.772, 3.921], [1.96, 2.772, 3.921], [-1.96, 2.772, 3.921], [-7.841, 4.158, 3.921], [-3.921, 4.158, 3.921], [-7.841, 9.703, 3.921], [0.0, 4.158, 3.921], [-7.846, 5.523, 5.909], [-3.926, 5.54, 5.892], [-0.008, -0.007, 5.886], [-0.0, 5.551, 5.869], [-5.889, 6.927, 5.888], [-1.966, 6.928, 5.861], [-9.8, 6.915, 5.873], [-1.96, 1.394, 5.888], [0.021, 4.159, 7.814], [-3.935, 4.144, 7.855], [-1.959, 8.284, 7.824], [-7.864, 9.696, 7.849], [-9.809, 8.296, 7.823], [-7.845, 4.126, 7.888], [-1.95, 2.793, 7.846], [-5.903, 8.304, 7.854], [0.018, 5.571, 9.737], [-1.939, 6.92, 9.784], [-3.9, 5.563, 9.804], [-9.842, 6.916, 9.783], [3.888, 5.526, 9.819], [-5.908, 6.913, 9.819], [-1.962, 1.442, 9.828], [-7.884, 5.514, 9.878], [-5.824, 3.174, 11.593], [0.084, 4.277, 11.753], [-7.954, 9.714, 11.826], [-9.856, 8.213, 11.812], [-5.999, 8.214, 11.859], [-1.871, 2.813, 11.862], [-3.616, 4.584, 12.002], [-8.158, 4.408, 12.068], [-8.109, 6.977, 13.482], [-1.519, 5.63, 13.51], [-4.772, 6.494, 13.617], [1.984, 5.164, 13.678], [0.001, 2.25, 13.8], [-6.294, 10.103, 13.976], [-3.566, 2.82, 14.042], [-6.852, 3.806, 14.297], [-7.755, 8.605, 16.167], [-1.622, 7.304, 16.123], [-2.014, 4.261, 16.18], [1.027, 3.678, 16.221], [1.46, 6.696, 16.243], [-11.224, 6.165, 16.249], [-4.726, 8.029, 16.25], [-8.183, 5.622, 16.289], [-5.052, 4.96, 16.265], [-6.844, 3.691, 18.404], [-3.352, 6.139, 18.435], [-3.784, 3.053, 18.391], [-5.995, 9.848, 18.46], [-6.414, 6.778, 18.469], [2.747, 4.902, 18.461], [-9.462, 7.393, 18.471], [-0.312, 5.497, 18.423], [-0.743, 2.442, 18.439], [-5.088, 4.898, 20.694], [-1.623, 7.373, 20.653], [-2.058, 4.28, 20.704], [-8.14, 5.513, 20.72], [-4.662, 7.985, 20.7], [-11.205, 6.142, 20.743], [-7.708, 8.598, 20.735], [-2.502, 1.208, 20.685], [0.996, 3.674, 20.712], [-6.841, 3.672, 22.958], [-3.362, 6.144, 22.952], [-3.82, 3.057, 22.959], [-5.958, 9.809, 22.98], [-6.387, 6.757, 22.986], [2.744, 4.88, 22.972], [-9.432, 7.357, 23.005], [-0.322, 5.518, 22.944], [-0.763, 2.425, 22.989]]}}, {"contact_face": "(001)", "contact_strains_percent": [-0.4, -6.1], "area_angstrom2": 87.0, "formula": "Ge54In27Mg34Si52", "electron_barrier_eV": 0.61, "hole_barrier_eV": 0.43, "interface_energy_J_per_m2": 0.51, "k_mesh": [4, 4, 1], "largest_force_eV_per_angstrom": 0.058, "relaxation_settled": true, "thickest_mixed_layer_angstrom": 0.3, "contact_atoms": 61, "contact_atoms_over_3.6_angstrom_from_the_semiconductors": 43, "structure_from_the_learned_potential": {"lattice_angstrom": [[7.841, 5.545, 0.0], [-7.841, 5.545, 0.0], [3.345, -1.671, 41.547]], "species": ["In", "In", "In", "In", "In", "In", "In", "In", "In", "Mg", "Mg", "Mg", "Mg", "Mg", "Ge", "Mg", "Mg", "Mg", "Si", "Si", "Si", "Ge", "Si", "Ge", "Ge", "Ge", "Ge", "Ge", "Ge", "Si", "Ge", "Si", "Si", "Si", "Si", "Si", "Si", "Si", "Ge", "Ge", "Ge", "Ge", "Si", "Si", "Si", "Si", "Ge", "Ge", "Ge", "Ge", "Si", "Si", "Si", "Si", "Ge", "Ge", "Ge", "Ge", "Si", "Si", "Si", "Si", "Ge", "Ge", "Ge", "Ge", "Si", "Si", "Si", "Si", "Ge", "Ge", "Ge", "Ge", "Si", "Si", "Si", "Si", "Ge", "Ge", "Ge", "Ge", "Si", "Si", "Si", "Si", "Ge", "Ge", "Ge", "Ge", "Si", "Si", "Si", "Si", "Ge", "Ge", "Ge", "Ge", "Ge", "Si", "Ge", "Ge", "Ge", "Si", "Si", "Si", "Ge", "Si", "Ge", "Ge", "Si", "Si", "Ge", "Si", "Si", "Si", "Si", "Ge", "Ge", "Ge", "Si", "Ge", "Mg", "Mg", "Mg", "Ge", "Mg", "Mg", "Mg", "Mg", "Mg", "In", "In", "In", "In", "In", "In", "In", "In", "In", "Mg", "Mg", "Mg", "Mg", "Mg", "Mg", "Mg", "Mg", "Mg", "In", "In", "In", "In", "In", "In", "In", "In", "In", "Mg", "Mg", "Mg", "Mg", "Mg", "Mg", "Mg", "Mg", "Mg"], "cartesian_positions_angstrom": [[-1.359, 3.362, -16.481], [1.221, 1.511, -16.406], [-4.0, 5.208, -16.407], [2.136, 8.276, -16.347], [-2.229, 7.74, -16.335], [2.911, 4.021, -16.274], [4.703, 6.39, -16.262], [-0.564, 10.265, -16.229], [0.295, 5.909, -16.157], [0.561, 3.461, -14.278], [-3.247, 2.942, -14.248], [0.19, 8.404, -14.106], [-3.914, 8.046, -13.9], [2.518, 6.074, -13.773], [-3.976, 5.434, -13.685], [-6.52, 6.108, -13.517], [-1.409, 5.986, -13.507], [5.9, 5.737, -13.439], [-1.848, 8.335, -11.95], [1.938, 8.145, -11.902], [1.912, 2.821, -11.901], [3.93, 4.337, -11.89], [-1.878, 2.586, -11.861], [0.086, 9.858, -11.787], [-0.081, 4.252, -11.781], [-3.92, 3.966, -11.663], [-1.952, 6.989, -9.882], [-5.865, 6.979, -9.867], [1.94, 6.906, -9.828], [-3.909, 5.562, -9.844], [5.894, 6.896, -9.794], [3.92, 5.525, -9.804], [-0.034, 5.552, -9.786], [0.043, 11.099, -9.76], [-1.96, 8.316, -7.871], [1.974, 8.308, -7.866], [1.965, 2.773, -7.864], [-1.966, 2.771, -7.852], [-3.916, 4.179, -7.859], [3.924, 4.154, -7.837], [-0.005, 4.153, -7.835], [0.017, 9.69, -7.824], [-3.92, 5.546, -5.884], [0.001, 0.002, -5.877], [0.002, 5.547, -5.881], [3.922, 5.545, -5.88], [1.967, 6.935, -5.89], [-1.957, 6.934, -5.895], [5.881, 6.933, -5.885], [-5.879, 6.934, -5.892], [-1.96, 8.317, -3.921], [1.96, 2.772, -3.921], [1.96, 8.317, -3.921], [-1.96, 2.772, -3.921], [-3.921, 4.158, -3.921], [0.0, 9.703, -3.921], [0.0, 4.158, -3.921], [3.921, 4.158, -3.921], [0.0, 0.0, -1.96], [3.921, 5.545, -1.96], [-3.921, 5.545, -1.96], [0.0, 5.545, -1.96], [-1.96, 6.931, -1.96], [-5.881, 6.931, -1.96], [1.96, 6.931, -1.96], [5.881, 6.931, -1.96], [1.96, 2.772, 0.0], [-1.96, 2.772, 0.0], [-1.96, 8.317, 0.0], [1.96, 8.317, 0.0], [0.0, 9.703, 0.0], [3.921, 4.158, 0.0], [-3.921, 4.158, 0.0], [0.0, 4.158, 0.0], [3.921, 5.545, 1.96], [0.0, 5.545, 1.96], [-7.841, 5.545, 1.96], [-3.921, 5.545, 1.96], [-5.881, 6.931, 1.96], [5.881, 6.931, 1.96], [-1.96, 6.931, 1.96], [1.96, 6.931, 1.96], [-1.96, 2.772, 3.921], [1.96, 8.317, 3.921], [1.96, 2.772, 3.921], [-1.96, 8.317, 3.921], [3.921, 4.158, 3.921], [0.0, 4.158, 3.921], [0.0, 9.703, 3.921], [-3.921, 4.158, 3.921], [0.0, 5.541, 5.885], [-3.922, 5.54, 5.892], [3.914, 5.54, 5.889], [-0.003, -0.004, 5.894], [5.878, 6.929, 5.884], [1.959, 6.929, 5.88], [-5.881, 6.929, 5.887], [-1.961, 6.928, 5.876], [0.006, 4.153, 7.847], [-1.977, 8.327, 7.825], [-3.925, 4.154, 7.861], [3.906, 4.163, 7.862], [-0.001, 9.701, 7.866], [1.958, 8.318, 7.838], [-1.956, 2.772, 7.845], [1.956, 2.747, 7.867], [-2.003, 6.91, 9.75], [-0.011, 5.571, 9.795], [1.963, 6.94, 9.796], [5.912, 6.916, 9.792], [3.94, 5.558, 9.832], [-3.941, 5.494, 9.867], [-5.896, 6.912, 9.851], [-0.007, 11.027, 9.882], [1.958, 2.925, 11.719], [-2.029, 8.156, 11.798], [-1.886, 2.682, 11.807], [-0.072, 4.323, 11.83], [3.93, 4.307, 11.879], [-3.882, 4.119, 11.879], [1.95, 8.144, 11.895], [-0.107, 9.688, 11.927], [-0.038, 6.765, 13.408], [-3.279, 6.398, 13.527], [-0.568, 0.99, 13.542], [2.018, 1.514, 13.671], [3.264, 6.411, 13.766], [-5.929, 4.448, 13.902], [5.641, 4.086, 14.104], [1.196, 3.968, 14.264], [-2.611, 3.423, 14.287], [5.489, 6.546, 16.153], [-1.496, 7.743, 16.215], [1.082, 6.082, 16.25], [2.876, 8.445, 16.27], [0.178, 10.264, 16.33], [3.653, 4.187, 16.337], [-3.271, 5.402, 16.397], [1.948, 1.703, 16.405], [-0.688, 3.544, 16.477], [3.278, 6.33, 18.497], [-2.841, 3.231, 18.544], [-1.095, 5.709, 18.57], [5.873, 4.452, 18.498], [-0.248, 1.376, 18.546], [1.509, 3.892, 18.548], [0.645, 8.164, 18.521], [-5.449, 5.06, 18.535], [-3.69, 7.562, 18.534], [1.091, 6.017, 20.763], [2.825, 8.465, 20.768], [-3.272, 5.393, 20.77], [3.7, 4.17, 20.789], [5.435, 6.618, 20.751], [-0.66, 3.546, 20.827], [-1.532, 7.866, 20.773], [0.202, 10.315, 20.781], [1.956, 1.697, 20.712], [3.26, 6.344, 23.046], [-2.857, 3.233, 23.008], [-1.095, 5.733, 23.01], [5.852, 4.469, 23.048], [-0.213, 1.36, 22.992], [1.542, 3.872, 23.001], [0.643, 8.178, 23.024], [-5.45, 5.086, 22.966], [-3.704, 7.565, 22.998]]}, "structure_relaxed_in_r2scan": {"lattice_angstrom": [[7.841, 5.545, 0.0], [-7.841, 5.545, 0.0], [3.348, -1.674, 41.635]], "species": ["In", "In", "In", "In", "In", "In", "In", "In", "In", "Mg", "Mg", "Mg", "Mg", "Mg", "Ge", "Mg", "Mg", "Mg", "Si", "Si", "Si", "Ge", "Si", "Ge", "Ge", "Ge", "Ge", "Ge", "Ge", "Si", "Ge", "Si", "Si", "Si", "Si", "Si", "Si", "Si", "Ge", "Ge", "Ge", "Ge", "Si", "Si", "Si", "Si", "Ge", "Ge", "Ge", "Ge", "Si", "Si", "Si", "Si", "Ge", "Ge", "Ge", "Ge", "Si", "Si", "Si", "Si", "Ge", "Ge", "Ge", "Ge", "Si", "Si", "Si", "Si", "Ge", "Ge", "Ge", "Ge", "Si", "Si", "Si", "Si", "Ge", "Ge", "Ge", "Ge", "Si", "Si", "Si", "Si", "Ge", "Ge", "Ge", "Ge", "Si", "Si", "Si", "Si", "Ge", "Ge", "Ge", "Ge", "Ge", "Si", "Ge", "Ge", "Ge", "Si", "Si", "Si", "Ge", "Si", "Ge", "Ge", "Si", "Si", "Ge", "Si", "Si", "Si", "Si", "Ge", "Ge", "Ge", "Si", "Ge", "Mg", "Mg", "Mg", "Ge", "Mg", "Mg", "Mg", "Mg", "Mg", "In", "In", "In", "In", "In", "In", "In", "In", "In", "Mg", "Mg", "Mg", "Mg", "Mg", "Mg", "Mg", "Mg", "Mg", "In", "In", "In", "In", "In", "In", "In", "In", "In", "Mg", "Mg", "Mg", "Mg", "Mg", "Mg", "Mg", "Mg", "Mg"], "cartesian_positions_angstrom": [[-1.349, 3.371, -16.529], [1.201, 1.516, -16.428], [-3.99, 5.196, -16.394], [2.094, 8.307, -16.365], [-2.298, 7.762, -16.38], [2.894, 4.018, -16.287], [4.713, 6.403, -16.245], [-0.546, 10.244, -16.244], [0.244, 5.941, -16.126], [0.56, 3.481, -14.263], [-3.22, 2.965, -14.237], [0.17, 8.391, -14.066], [-3.916, 8.053, -13.865], [2.505, 6.102, -13.761], [-3.957, 5.454, -13.666], [-6.5, 6.098, -13.477], [-1.399, 5.983, -13.444], [5.895, 5.752, -13.403], [-1.853, 8.348, -11.915], [1.928, 8.142, -11.87], [1.913, 2.819, -11.868], [3.928, 4.34, -11.878], [-1.881, 2.594, -11.838], [0.085, 9.854, -11.763], [-0.072, 4.236, -11.765], [-3.931, 3.968, -11.66], [-1.946, 6.983, -9.87], [-5.858, 6.977, -9.852], [1.945, 6.902, -9.809], [-3.903, 5.56, -9.834], [5.886, 6.89, -9.786], [3.919, 5.519, -9.781], [-0.026, 5.552, -9.775], [0.044, 11.113, -9.741], [-1.959, 8.316, -7.86], [1.976, 8.309, -7.854], [1.97, 2.774, -7.853], [-1.966, 2.77, -7.846], [-3.915, 4.176, -7.855], [3.925, 4.149, -7.825], [-0.006, 4.146, -7.837], [0.017, 9.687, -7.823], [-3.918, 5.545, -5.882], [0.002, -0.002, -5.877], [0.003, 5.542, -5.882], [3.923, 5.545, -5.876], [1.966, 6.93, -5.885], [-1.956, 6.93, -5.892], [5.881, 6.93, -5.883], [-5.88, 6.93, -5.888], [-1.96, 8.317, -3.921], [1.96, 2.772, -3.921], [1.96, 8.317, -3.921], [-1.96, 2.772, -3.921], [-3.921, 4.158, -3.921], [0.0, 9.703, -3.921], [0.0, 4.158, -3.921], [3.921, 4.158, -3.921], [0.0, 0.0, -1.96], [3.921, 5.545, -1.96], [-3.921, 5.545, -1.96], [0.0, 5.545, -1.96], [-1.96, 6.931, -1.96], [-5.881, 6.931, -1.96], [1.96, 6.931, -1.96], [5.881, 6.931, -1.96], [1.96, 2.772, 0.0], [-1.96, 2.772, 0.0], [-1.96, 8.317, 0.0], [1.96, 8.317, 0.0], [0.0, 9.703, 0.0], [3.921, 4.158, 0.0], [-3.921, 4.158, 0.0], [0.0, 4.158, 0.0], [3.921, 5.545, 1.96], [0.0, 5.545, 1.96], [-7.841, 5.545, 1.96], [-3.921, 5.545, 1.96], [-5.881, 6.931, 1.96], [5.881, 6.931, 1.96], [-1.96, 6.931, 1.96], [1.96, 6.931, 1.96], [-1.96, 2.772, 3.921], [1.96, 8.317, 3.921], [1.96, 2.772, 3.921], [-1.96, 8.317, 3.921], [3.921, 4.158, 3.921], [0.0, 4.158, 3.921], [0.0, 9.703, 3.921], [-3.921, 4.158, 3.921], [-0.0, 5.542, 5.881], [-3.922, 5.543, 5.885], [3.914, 5.542, 5.884], [-0.004, -0.002, 5.89], [5.877, 6.929, 5.88], [1.957, 6.926, 5.872], [-5.884, 6.927, 5.88], [-1.962, 6.928, 5.873], [0.006, 4.155, 7.841], [-1.977, 8.328, 7.817], [-3.928, 4.152, 7.846], [3.905, 4.16, 7.85], [-0.003, 9.7, 7.856], [1.957, 8.324, 7.818], [-1.954, 2.777, 7.835], [1.954, 2.75, 7.853], [-2.002, 6.899, 9.73], [-0.002, 5.578, 9.777], [1.965, 6.948, 9.769], [5.904, 6.915, 9.774], [3.936, 5.562, 9.805], [-3.946, 5.499, 9.836], [-5.901, 6.914, 9.836], [-0.015, 11.031, 9.863], [1.963, 2.923, 11.697], [-2.051, 8.167, 11.756], [-1.887, 2.715, 11.76], [-0.063, 4.334, 11.813], [3.93, 4.32, 11.857], [-3.884, 4.132, 11.854], [1.957, 8.141, 11.866], [-0.111, 9.677, 11.912], [-0.029, 6.774, 13.359], [-3.3, 6.422, 13.487], [-0.601, 0.993, 13.459], [1.977, 1.497, 13.631], [3.274, 6.387, 13.745], [-5.911, 4.444, 13.864], [5.658, 4.098, 14.064], [1.175, 3.96, 14.242], [-2.602, 3.403, 14.252], [5.538, 6.525, 16.114], [-1.52, 7.772, 16.228], [1.066, 6.078, 16.222], [2.89, 8.454, 16.269], [0.245, 10.248, 16.35], [3.688, 4.169, 16.336], [-3.247, 5.395, 16.401], [1.94, 1.72, 16.368], [-0.696, 3.546, 16.502], [3.291, 6.317, 18.523], [-2.824, 3.219, 18.59], [-1.1, 5.712, 18.601], [5.892, 4.45, 18.535], [-0.239, 1.383, 18.571], [1.504, 3.893, 18.563], [0.663, 8.155, 18.551], [-5.439, 5.072, 18.542], [-3.683, 7.558, 18.543], [1.075, 6.021, 20.786], [2.839, 8.47, 20.793], [-3.268, 5.394, 20.798], [3.678, 4.186, 20.809], [5.467, 6.6, 20.786], [-0.661, 3.535, 20.897], [-1.537, 7.862, 20.802], [0.226, 10.312, 20.815], [1.962, 1.707, 20.697], [3.244, 6.345, 23.066], [-2.859, 3.232, 23.054], [-1.103, 5.718, 23.059], [5.84, 4.478, 23.082], [-0.206, 1.355, 23.035], [1.54, 3.862, 23.033], [0.629, 8.184, 23.051], [-5.441, 5.079, 22.996], [-3.716, 7.569, 23.011]]}}, {"contact_face": "(101)", "contact_strains_percent": [1.9, -2.4], "area_angstrom2": 87.0, "formula": "Ge52In29Mg29Si51", "electron_barrier_eV": 0.77, "hole_barrier_eV": 0.27, "interface_energy_J_per_m2": 0.62, "rough_electron_barriers_at_the_semiconductors_upper_and_lower_faces_from_the_field_in_its_middle_eV": [0.66, 0.88], "k_mesh": [6, 2, 1], "largest_force_eV_per_angstrom": 0.056, "relaxation_settled": true, "thickest_mixed_layer_angstrom": 0.0, "contact_atoms": 58, "contact_atoms_over_3.6_angstrom_from_the_semiconductors": 41, "structure_from_the_learned_potential": {"lattice_angstrom": [[0.0, 5.545, 0.0], [-15.682, 0.0, 0.0], [-6.875, -0.13, 40.869]], "species": ["In", "In", "In", "In", "Mg", "Mg", "In", "Mg", "Mg", "Mg", "Mg", "Mg", "In", "Mg", "In", "In", "In", "Mg", "In", "Ge", "Si", "Ge", "Si", "Si", "Ge", "Ge", "Si", "Ge", "Ge", "Ge", "Si", "Ge", "Si", "Si", "Si", "Si", "Ge", "Si", "Ge", "Si", "Ge", "Ge", "Si", "Si", "Si", "Si", "Ge", "Ge", "Ge", "Ge", "Si", "Si", "Si", "Si", "Ge", "Ge", "Ge", "Ge", "Si", "Si", "Si", "Si", "Ge", "Ge", "Ge", "Ge", "Si", "Si", "Si", "Si", "Ge", "Ge", "Ge", "Ge", "Si", "Si", "Si", "Si", "Ge", "Ge", "Ge", "Ge", "Si", "Si", "Si", "Si", "Ge", "Ge", "Ge", "Ge", "Si", "Si", "Si", "Si", "Ge", "Ge", "Ge", "Ge", "Ge", "Ge", "Ge", "Ge", "Si", "Si", "Si", "Si", "Ge", "Ge", "Si", "Ge", "Si", "Si", "Si", "Ge", "Ge", "Si", "Ge", "Si", "Si", "Ge", "Ge", "Si", "Mg", "In", "In", "In", "Mg", "In", "Mg", "Mg", "Mg", "Mg", "Mg", "Mg", "Mg", "In", "In", "In", "Mg", "In", "In", "In", "In", "In", "In", "In", "Mg", "Mg", "Mg", "Mg", "Mg", "In", "In", "In", "In", "In", "Mg", "Mg", "Mg", "Mg", "Mg"], "cartesian_positions_angstrom": [[-2.289, 3.14, -16.753], [-8.66, 3.224, -16.703], [-5.49, 3.155, -16.683], [-14.774, 3.178, -16.642], [-0.665, 0.488, -16.653], [-10.109, 0.501, -16.566], [-11.712, 3.203, -16.517], [-3.94, 0.43, -16.571], [-13.277, 0.46, -16.502], [-7.046, 0.458, -16.312], [-0.634, 4.029, -14.35], [-3.906, 3.68, -14.287], [-11.602, 5.189, -14.2], [-7.214, 3.303, -14.208], [-2.243, 1.11, -14.229], [-8.82, 0.727, -13.724], [-14.386, 0.89, -13.703], [-5.388, 0.789, -13.514], [-1.999, 2.903, -11.926], [-11.687, 3.909, -11.877], [-9.659, 2.605, -11.862], [-15.403, 4.383, -11.876], [-13.74, 2.68, -11.825], [-5.907, 2.876, -11.815], [-4.156, 4.503, -11.808], [-7.933, 4.264, -11.752], [-11.74, 5.452, -9.935], [-9.8, 1.35, -9.824], [-13.684, 1.36, -9.821], [-5.912, 1.482, -9.798], [-15.656, 5.551, -9.818], [-1.944, 1.37, -9.792], [-7.826, 5.569, -9.764], [-3.958, 0.092, -9.757], [-9.814, 2.756, -7.869], [-13.688, 2.747, -7.86], [-11.752, 4.162, -7.887], [-1.954, 2.769, -7.855], [-15.658, 4.132, -7.872], [-5.894, 2.799, -7.813], [-3.922, 4.166, -7.847], [-7.853, 4.158, -7.825], [-11.759, -0.01, -5.902], [-7.852, 0.006, -5.874], [-3.912, 0.001, -5.882], [0.007, -0.013, -5.903], [-13.714, 1.381, -5.884], [-9.808, 1.393, -5.886], [-5.879, 1.381, -5.876], [-1.95, 1.39, -5.884], [-9.802, 2.772, -3.921], [-5.881, 2.772, -3.921], [-1.96, 2.772, -3.921], [-13.722, 2.772, -3.921], [-11.762, 4.158, -3.921], [-7.841, 4.158, -3.921], [-3.921, 4.158, -3.921], [0.0, 4.158, -3.921], [-7.841, 0.0, -1.96], [-3.921, 0.0, -1.96], [0.0, 0.0, -1.96], [-11.762, 0.0, -1.96], [-9.802, 1.386, -1.96], [-5.881, 1.386, -1.96], [-1.96, 1.386, -1.96], [-13.722, 1.386, -1.96], [-5.881, 2.772, 0.0], [-1.96, 2.772, 0.0], [-13.722, 2.772, 0.0], [-9.802, 2.772, 0.0], [-7.841, 4.158, 0.0], [-3.921, 4.158, 0.0], [0.0, 4.158, 0.0], [-11.762, 4.158, 0.0], [-3.921, 0.0, 1.96], [0.0, 0.0, 1.96], [-11.762, 0.0, 1.96], [-7.841, 0.0, 1.96], [-5.881, 1.386, 1.96], [-1.96, 1.386, 1.96], [-13.722, 1.386, 1.96], [-9.802, 1.386, 1.96], [-1.96, 2.772, 3.921], [-13.722, 2.772, 3.921], [-9.802, 2.772, 3.921], [-5.881, 2.772, 3.921], [-3.921, 4.158, 3.921], [0.0, 4.158, 3.921], [-11.762, 4.158, 3.921], [-7.841, 4.158, 3.921], [-0.007, 0.0, 5.884], [-11.763, -0.003, 5.885], [-7.839, 0.0, 5.882], [-3.93, -0.002, 5.889], [-1.97, 1.387, 5.886], [-13.723, 1.378, 5.874], [-9.8, 1.384, 5.883], [-5.881, 1.395, 5.9], [-15.683, 4.138, 7.833], [-11.767, 4.142, 7.841], [-7.84, 4.165, 7.848], [-3.935, 4.18, 7.873], [-9.807, 2.772, 7.844], [-1.973, 2.781, 7.846], [-13.724, 2.751, 7.838], [-5.885, 2.775, 7.882], [-13.732, 1.311, 9.764], [-1.946, 1.365, 9.784], [-7.857, 5.566, 9.802], [-9.83, 1.365, 9.786], [-15.695, 5.488, 9.815], [-11.764, 5.483, 9.834], [-3.942, 5.594, 9.835], [-5.913, 1.445, 9.897], [-3.812, 4.244, 11.787], [-1.956, 2.686, 11.794], [-7.937, 4.28, 11.805], [-9.726, 2.659, 11.807], [-13.726, 2.576, 11.801], [-11.805, 4.106, 11.83], [-15.636, 4.174, 11.848], [-5.901, 2.942, 11.85], [-15.435, 1.118, 13.569], [-8.821, 0.65, 13.662], [-12.287, 0.848, 13.731], [-2.858, 1.281, 13.994], [-1.52, 4.16, 14.124], [-5.972, 1.626, 14.153], [-13.867, 3.932, 14.144], [-4.828, 4.451, 14.218], [-10.57, 3.459, 14.239], [-10.65, 0.657, 16.302], [-13.843, 0.631, 16.405], [-7.58, 0.605, 16.472], [-1.267, 0.607, 16.507], [-15.463, 3.341, 16.522], [-2.934, 3.401, 16.591], [-6.079, 3.42, 16.644], [-4.431, 0.653, 16.676], [-12.295, 3.442, 16.654], [-9.103, 3.425, 16.686], [-2.868, 1.423, 19.138], [-6.037, 1.44, 19.132], [-9.179, 1.461, 19.063], [-12.298, 1.446, 19.035], [-15.427, 1.444, 19.082], [-4.448, 4.196, 19.19], [-7.597, 4.268, 19.175], [-10.742, 4.286, 19.146], [-13.889, 4.251, 19.124], [-1.321, 4.225, 19.134], [-2.884, 4.986, 21.776], [-6.004, 5.001, 21.728], [-9.18, 5.028, 21.712], [-12.344, 5.019, 21.732], [-15.434, 5.03, 21.741], [-4.443, 2.21, 21.715], [-7.584, 2.244, 21.64], [-10.761, 2.225, 21.631], [-13.893, 2.207, 21.67], [-1.342, 2.239, 21.673]]}, "structure_relaxed_in_r2scan": {"lattice_angstrom": [[0.0, 5.545, 0.0], [-15.682, 0.0, 0.0], [-6.879, -0.064, 41.127]], "species": ["In", "In", "In", "In", "Mg", "Mg", "In", "Mg", "Mg", "Mg", "Mg", "Mg", "In", "Mg", "In", "In", "In", "Mg", "In", "Ge", "Si", "Ge", "Si", "Si", "Ge", "Ge", "Si", "Ge", "Ge", "Ge", "Si", "Ge", "Si", "Si", "Si", "Si", "Ge", "Si", "Ge", "Si", "Ge", "Ge", "Si", "Si", "Si", "Si", "Ge", "Ge", "Ge", "Ge", "Si", "Si", "Si", "Si", "Ge", "Ge", "Ge", "Ge", "Si", "Si", "Si", "Si", "Ge", "Ge", "Ge", "Ge", "Si", "Si", "Si", "Si", "Ge", "Ge", "Ge", "Ge", "Si", "Si", "Si", "Si", "Ge", "Ge", "Ge", "Ge", "Si", "Si", "Si", "Si", "Ge", "Ge", "Ge", "Ge", "Si", "Si", "Si", "Si", "Ge", "Ge", "Ge", "Ge", "Ge", "Ge", "Ge", "Ge", "Si", "Si", "Si", "Si", "Ge", "Ge", "Si", "Ge", "Si", "Si", "Si", "Ge", "Ge", "Si", "Ge", "Si", "Si", "Ge", "Ge", "Si", "Mg", "In", "In", "In", "Mg", "In", "Mg", "Mg", "Mg", "Mg", "Mg", "Mg", "Mg", "In", "In", "In", "Mg", "In", "In", "In", "In", "In", "In", "In", "Mg", "Mg", "Mg", "Mg", "Mg", "In", "In", "In", "In", "In", "Mg", "Mg", "Mg", "Mg", "Mg"], "cartesian_positions_angstrom": [[-2.225, 3.14, -16.82], [-8.605, 3.224, -16.777], [-5.422, 3.15, -16.693], [-14.768, 3.192, -16.718], [-0.634, 0.474, -16.657], [-10.109, 0.498, -16.516], [-11.686, 3.194, -16.546], [-3.878, 0.44, -16.58], [-13.255, 0.455, -16.469], [-7.042, 0.458, -16.219], [-0.552, 3.976, -14.329], [-3.828, 3.711, -14.278], [-11.631, 5.24, -14.15], [-7.221, 3.303, -14.177], [-2.177, 1.112, -14.194], [-8.813, 0.683, -13.643], [-14.482, 0.863, -13.671], [-5.369, 0.836, -13.487], [-2.008, 2.931, -11.898], [-11.706, 3.899, -11.867], [-9.677, 2.59, -11.835], [-15.404, 4.392, -11.846], [-13.762, 2.662, -11.818], [-5.926, 2.886, -11.766], [-4.179, 4.508, -11.806], [-7.96, 4.25, -11.721], [-11.751, 5.433, -9.911], [-9.821, 1.339, -9.797], [-13.688, 1.352, -9.805], [-5.925, 1.478, -9.776], [-15.665, 5.561, -9.786], [-1.947, 1.391, -9.78], [-7.84, 5.571, -9.742], [-3.959, 0.11, -9.756], [-9.82, 2.758, -7.852], [-13.694, 2.75, -7.85], [-11.76, 4.155, -7.868], [-1.96, 2.784, -7.843], [-15.664, 4.133, -7.857], [-5.897, 2.811, -7.804], [-3.927, 4.176, -7.848], [-7.861, 4.156, -7.814], [-11.762, -0.005, -5.894], [-7.854, 0.01, -5.87], [-3.916, 0.007, -5.88], [0.005, -0.007, -5.895], [-13.718, 1.381, -5.881], [-9.811, 1.391, -5.879], [-5.882, 1.384, -5.877], [-1.956, 1.392, -5.884], [-9.802, 2.772, -3.921], [-5.881, 2.772, -3.921], [-1.96, 2.772, -3.921], [-13.722, 2.772, -3.921], [-11.762, 4.158, -3.921], [-7.841, 4.158, -3.921], [-3.921, 4.158, -3.921], [0.0, 4.158, -3.921], [-7.841, 0.0, -1.96], [-3.921, 0.0, -1.96], [0.0, 0.0, -1.96], [-11.762, 0.0, -1.96], [-9.802, 1.386, -1.96], [-5.881, 1.386, -1.96], [-1.96, 1.386, -1.96], [-13.722, 1.386, -1.96], [-5.881, 2.772, 0.0], [-1.96, 2.772, 0.0], [-13.722, 2.772, 0.0], [-9.802, 2.772, 0.0], [-7.841, 4.158, 0.0], [-3.921, 4.158, 0.0], [0.0, 4.158, 0.0], [-11.762, 4.158, 0.0], [-3.921, 0.0, 1.96], [0.0, 0.0, 1.96], [-11.762, 0.0, 1.96], [-7.841, 0.0, 1.96], [-5.881, 1.386, 1.96], [-1.96, 1.386, 1.96], [-13.722, 1.386, 1.96], [-9.802, 1.386, 1.96], [-1.96, 2.772, 3.921], [-13.722, 2.772, 3.921], [-9.802, 2.772, 3.921], [-5.881, 2.772, 3.921], [-3.921, 4.158, 3.921], [0.0, 4.158, 3.921], [-11.762, 4.158, 3.921], [-7.841, 4.158, 3.921], [-0.008, 0.001, 5.874], [-11.764, -0.002, 5.877], [-7.841, 0.002, 5.874], [-3.931, 0.002, 5.879], [-1.974, 1.385, 5.877], [-13.725, 1.372, 5.863], [-9.801, 1.382, 5.874], [-5.884, 1.394, 5.893], [-15.687, 4.127, 7.807], [-11.77, 4.133, 7.82], [-7.842, 4.169, 7.836], [-3.942, 4.182, 7.854], [-9.806, 2.776, 7.823], [-1.978, 2.786, 7.825], [-13.725, 2.748, 7.814], [-5.89, 2.785, 7.861], [-13.736, 1.3, 9.73], [-1.954, 1.366, 9.753], [-7.854, 5.565, 9.786], [-9.828, 1.359, 9.752], [-15.707, 5.492, 9.761], [-11.762, 5.482, 9.796], [-3.955, 5.607, 9.8], [-5.922, 1.459, 9.869], [-3.829, 4.28, 11.763], [-1.991, 2.723, 11.726], [-7.941, 4.319, 11.815], [-9.723, 2.693, 11.734], [-13.754, 2.598, 11.728], [-11.814, 4.097, 11.786], [-15.647, 4.185, 11.786], [-5.912, 2.95, 11.818], [-15.359, 1.044, 13.516], [-8.919, 0.696, 13.619], [-12.245, 0.75, 13.689], [-2.806, 1.238, 13.914], [-1.506, 4.125, 14.073], [-6.005, 1.581, 14.096], [-13.849, 3.867, 14.09], [-4.861, 4.426, 14.176], [-10.5, 3.479, 14.197], [-10.631, 0.648, 16.278], [-13.813, 0.621, 16.339], [-7.571, 0.564, 16.412], [-1.278, 0.588, 16.474], [-15.467, 3.332, 16.451], [-2.934, 3.4, 16.582], [-6.069, 3.393, 16.639], [-4.444, 0.646, 16.635], [-12.272, 3.464, 16.606], [-9.1, 3.404, 16.703], [-2.883, 1.438, 19.166], [-6.027, 1.434, 19.182], [-9.169, 1.456, 19.136], [-12.284, 1.45, 19.098], [-15.425, 1.444, 19.101], [-4.452, 4.204, 19.234], [-7.601, 4.275, 19.233], [-10.735, 4.277, 19.216], [-13.874, 4.252, 19.156], [-1.309, 4.246, 19.174], [-2.859, 5.028, 21.891], [-5.984, 5.048, 21.851], [-9.14, 5.053, 21.86], [-12.334, 5.031, 21.872], [-15.418, 5.075, 21.855], [-4.417, 2.239, 21.848], [-7.567, 2.252, 21.766], [-10.743, 2.234, 21.777], [-13.867, 2.236, 21.797], [-1.319, 2.265, 21.794]]}}], "notes_on_the_results": {"notes": ["the search could add or remove atoms at the chemical potentials given, as if from a reservoir, and the interface energy includes what that gained; had the two crystals been their only source, with pure elements left over, the same cells would give 0.60 J/m², or less if those elements reacted in turn"]}, "run_times": ["structure search with the learned potential PET-MAD, 5 runs (76 to 167 atoms): 371 to 1,000 s each on 16 vCPUs (AMD EPYC, Intel Xeon).", "r²SCAN relaxation in our DFT code, 4 runs (121 to 167 atoms): 73 to 190 s each on 16 vCPUs (AMD EPYC).", "r²SCAN single point in our DFT code (121 atoms): 1,035 s on 16 vCPUs (Intel Xeon).", "r²SCAN single point in our DFT code, 2 runs (161 to 165 atoms): 182 to 408 s each on 16 vCPUs (AMD EPYC, Intel Xeon).", "r²SCAN single point in our DFT code (167 atoms): 167 s on 60 vCPUs (AMD EPYC)."]}